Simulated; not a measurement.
{"formula": "Fe(TeO3)F", "space_group": "P2_1/c", "property": "Bader charges", "method": {"name": "r²SCAN+U (U = 2.5 eV on Fe), with Bader's analysis of the density", "program": "our DFT code", "known_error": "In our tests on over 100 crystals, our DFT code's and VASP's mean charges of an element differed by 0.01 e in the median, and by about 0.3 e at most, in perchlorates, where our DFT code's match a calculation with all the electrons."}, "notes": ["A Bader charge is not an oxidation state: in a salt it's usually smaller, and in an alloy it also counts how the atoms share the space.", "Our own script averages the atoms' charges, and gives any maximum of the density on a bond between two like atoms of a non-metal or metalloid to those atoms.", "The values leave out spin–orbit coupling.", "The remaining notes are on the crystal's structure and ground state.", "In our tests on oxides, the gap in r²SCAN with a U missed measured ones by 0.5 eV on average, and was about as often too wide as too narrow.", "r²SCAN+U can choose the wrong magnetic order, or give one to a crystal that really has none."], "structure": {"cell": {"a": 5.114, "b": 5.103, "c": 12.835, "beta": 105.42}, "sites": [["Fe", "4e", 0.1102, 0.2458, 0.072], ["Te", "4e", 0.3219, 0.1921, 0.832], ["O", "4e", 0.0762, 0.0787, 0.7031], ["O", "4e", 0.1221, 0.0651, 0.929], ["O", "4e", 0.4565, 0.11, 0.1569], ["F", "4e", 0.2372, 0.5627, 0.0099]], "relaxed_in": "r²SCAN+U (U = 2.5 eV on Fe)", "starting_structure": "a measured one from the Crystallography Open Database"}, "values": {"mean_charges_e": {"Fe": 2.02, "Te": 2.46, "O": -1.23, "F": -0.78}, "mean_basin_volumes_Å3": {"Fe": 7.6, "Te": 17.0, "O": 14.4, "F": 12.9}}, "ground_state": {"method": "r²SCAN+U", "program": "our DFT code", "energy_above_hull_meV_per_atom": 0, "magnetic_order": "antiferromagnetic"}, "run_times": {"this_property": ["Our DFT code, r²SCAN+U single point with Bader charges (24 atoms, 120 k-points, spin-polarised): 47 s on 16 vCPUs (AMD EPYC)."]}}